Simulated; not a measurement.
{"step": "Zn(C2H5)2* + MoOCl4* → Zn(C2H5)2Cl* + MoOCl3*", "face": "Mo(110)", "about": "Part of a network of reactions for the thermal atomic layer deposition of Mo on itself. The slab was cut from the crystal at rev-vdW-DF2's lattice (a = 3.149 Å), and is 6.7 Å thick, with its lowest 50% of atoms held. In rev-vdW-DF2's tests of this slab with Cl, CO and an adatom, a finer k-mesh than the energies' moved an energy of adsorption by up to 0.03 eV (1.5%), a wider cell (where the site was the same) by 0.02 eV (0.8%), and more held layers by 0.02 eV (0.9%), where the percentages are of those energies' mean size. ", "method": "Plane-wave PAW DFT in our DFT code. rev-vdW-DF2 made the structures and vibrations, from starts that learned potentials proposed, and r²SCAN+rVV10, optB88-vdW and RPBE are single points on those structures. optB88-vdW is close kin to rev-vdW-DF2, so their agreement shows little, and RPBE has no dispersion, so it binds large fragments too weakly. A star marks what is adsorbed. Each fragment is alone in its cell on a clean face, where a film that grows is crowded and rough. Energies are electronic, with no zero-point energy unless they say so. The slab is Mo64, with its lowest 32 atoms held, in a cell of 1.12 nm² by 25 Å, with a dipole correction. Its k-mesh is 2×2 shifted for structures and 3×3 for energies, which are extrapolated from a Gaussian smearing of 0.2 eV. Each energy had a search for lower electronic states. rev-vdW-DF2's also tested for a magnet, and the other methods have spin only where it found one. Reactants and products are each at their lowest found, and apart, from runs that aren't among those timed here. For a metal complex that any cycle doses, a whole silane, H2, O2, O3 and N2O, that is only among the forms in which it lands from the gas.", "search": "The learned potential PET-MAD began 36 scans and 80 guesses with the bonds half made, and refined the lowest.", "known_errors": ["Against 9 binding energies of H, O and small molecules on Ru, Rh and Ir, derived from measurements, the mean absolute error was 0.33 eV (29% of the mean size) in rev-vdW-DF2, 0.49 (43%) in r²SCAN+rVV10, 0.33 (29%) in optB88-vdW and 0.29 (25%) in RPBE. In rev-vdW-DF2, all of them were too strong. RPBE's error is mostly that of NH₃ and two alkanes, which it binds too weakly or not at all. In rev-vdW-DF2, 7 differences between them of over 0.2 eV (0.61 on average) were 25% off, and 100% had the right sign. So rev-vdW-DF2 missed our pass mark (0.2 eV and 25%, with differences under 50% off and 85% right in sign). Trends between faces are barely tested. No measured case had a halogen, a precursor or a large ligand, or was on Mo or a compound.", "In all 26 whole reactions that were checked against tabulated enthalpies (of metal halides, carbonyls and RuO₄), all four methods put the way from the gaseous precursor to the film too far uphill, by a mean 1.6 to 1.9 eV a molecule (47% to 57% of the mean size). Their spread doesn't show this error, and how it's shared among the steps is unknown.", "A random 162 steps were searched again on PET-MAD alone, about three times as hard and from another seed. In rev-vdW-DF2 its top was over 0.1 eV lower (about 14% of a typical barrier) in 24, and that much higher in 11. Only 10 of the lower ones were converged saddles that lead to the products, and those were at most 0.5 eV lower.", "As a test of the program alone, VASP made r²SCAN+rVV10 single points on the same structures for 1099 steps of smaller fragments without spin. Its barriers differed from our DFT code's by a mean 0.004 eV (0.6% of their mean size), and by at most 0.03."], "outcome": "Its barrier is unknown, which doesn't show that the step is slow. The search with the potential found no path from these reactants to these products.", "notes": ["Zn(C2H5)2Cl* has no energy, as it relaxed to Zn(C2H5)* + C2H5* + Cl*."], "run_times": ["a search for a fragment's poses with the learned potential PET-MAD (115 atoms): 2,025 s on 16 vCPUs (Intel Xeon).", "a search for a step's saddles with the learned potential PET-MAD (121 atoms): 3,686 s on 16 vCPUs (Intel Xeon)."]}